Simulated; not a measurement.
{"formula": "K3TlPu2Se6", "space_group": "C2/m", "property": "refractive index and optical absorption", "method": {"name": "r²SCAN+rVV10 by independent particles, moved to HSE06's gap, without excitons, local fields, phonons or spin–orbit coupling", "program": "dft", "known_error": "We have no test on magnets, and in our tests on 54 other crystals with direct gaps over 1.2 eV, it missed the refractive index measured below the gap by 3% on average."}, "notes": ["Spin–orbit coupling, which is left out, splits a partly filled f shell, and may change the gap and this spectrum markedly.", "The onsets share the error of HSE06's gap. We have no test on such magnets, and in our tests on four magnetic dioxides of actinides HSE06 missed the measured gap by 0.3 eV on average.", "Coordinates of k are in the reciprocal axes of the conventional cell.", "The remaining notes are on the crystal's structure and ground state.", "A partly filled 5f shell has several states in r²SCAN, and a calculation can end in one that is up to 0.1 eV per atom above the lowest, with another gap and another ranking of the magnetic orders.", "r²SCAN puts the filled 5f levels of plutonium too high and the empty ones too low, so the real gap may be much wider than r²SCAN's.", "r²SCAN+rVV10 can choose the wrong magnetic order, or give one to a crystal that really has none."], "caution": "Some of these results are doubtful; see the notes after them.", "values": {"refractive_index_at_long_wavelengths": 2.98, "electronic_permittivity": 8.89, "refractive_index_at_589_nm": 2.39, "refractive_index_at_589_nm_by_polarisation": {"at 6° from a": 2.15, "along b": 2.55, "nearly perpendicular to the ab plane": 2.53}, "birefringence_at_long_wavelengths": 0.871, "birefringence_at_589_nm": 0.405, "abbe_number": null, "onset_of_direct_absorption_at_1_per_μm_eV": 0.62, "onset_above_band_gap_eV": 0.05, "onset_of_direct_absorption_at_10_per_μm_eV": 1.01, "direct_absorption_at_589_nm_per_μm": 14, "efficiency_of_an_ideal_solar_cell_0.5_μm_thick_by_direct_absorption_percent": 17.1}, "structure": {"cell": {"a": 7.517, "b": 13.072, "c": 7.836, "beta": 108.92}, "sites": [["K", "2a", 0, 0, 0], ["K", "4g", 0, 0.348, 0], ["Tl", "2d", 0, 0.5, 0.5], ["Pu", "4h", 0, 0.1687, 0.5], ["Se", "4i", 0.2007, 0, 0.7051], ["Se", "8j", 0.243, 0.1848, 0.2874]], "relaxed_in": "r²SCAN+rVV10", "starting_structure": "a calculated one from the Alexandria database"}, "ground_state": {"method": "r²SCAN+rVV10", "program": "dft", "energy_above_hull_meV_per_atom": 28, "magnetic_order": "ferromagnetic", "kind_of_order_is_decided_in_this_method": false}, "notes_on_the_results": {"notes": ["Every transition is moved up by 0.42 eV, which makes the least direct gap 0.61 eV, as in HSE06. The band gap in HSE06 is 0.57 eV, and without phonons nothing is absorbed between the two.", "The transition across r²SCAN+rVV10's least direct gap, at a point near k = (0, 0.45, 0.5), is weak: its Kane energy 2|p|²/m is 0.01 eV, as a mean over polarisations. The first transition at that point whose mean Kane energy is 1 eV or more lies 2.92 eV higher.", "Some polarisation reaches 1 per μm at 0.61 eV, and at 1.02 eV all of them do, a spread of 0.41 eV. The first polarisation lies at 6° from a and the last perpendicular to the ab plane, 83° apart.", "Up to 8 eV, the mean ε₂, smoothed by 0.1 eV, has peaks of 7.9 at 1.1 eV, 5.1 at 4.4 eV and 9.0 at 5.5 eV.", "Light of 589 nm lies above the direct gap, so the index there is the real part of a complex one, which we haven't tested and which can change fast with the wavelength. The mean index doesn't rise from 656 nm to 486, where it is 2.53 and 2.18, so it has no Abbe number.", "Sunlight (AM1.5G) offers 63.6 mA/cm² above the band gap of 0.57 eV, of which a film 500 nm thick on a mirror, with no reflection at its front, absorbs 60.6. With only the radiative loss of a perfect absorber with that gap, a film's efficiency would be 17.1%. That is as uncertain as the absorption near the edge.", "The shift exceeds the gap that it corrects, so the strength of the absorption near the edge is uncertain. Where that absorption is strong, the index is uncertain too, even at long wavelengths. In a magnet one shift for all transitions is crude, and those within an ion's own shell, which colour many such crystals, are missing. With Tl and Pu, spin–orbit coupling could lower the edge by anything from almost nothing to about 1.2 eV, and no value from this spectrum is corrected for that. If p, d or f levels of Tl and Pu form a band edge, spin–orbit coupling mixes them, which can brighten a weak or forbidden transition, though not one that parity forbids, and can shrink the spread between polarisations. r²SCAN+rVV10 misplaces the f levels of Pu, so the transitions from or to them are unreliable.", "The remaining notes are on the crystal's structure and ground state.", "The ground state's moments on plutonium are the spins alone, without the orbital moments that spin–orbit coupling brings. The real moments on plutonium, and their order, may be quite different, or they may vanish.", "The magnetic order is undecided, since the lowest states are too close to rank with confidence."]}, "run_times": {"this_property": ["HSE06 single point with band energies, 3 runs (12 atoms, 3×3×3 k-mesh, spin-polarised): from 7.9 min (bands at 7 k-points) to 15 min (bands at 10 k-points) on 16 vCPUs, summing to 37 min.", "PBEsol+U single point, 2 runs (12 atoms, 8 k-points, spin-polarised): 12 s to 3.1 min each on 4 vCPUs (Intel Xeon).", "PBEsol+U search for the lowest filling of the orbitals (12 atoms, 8 k-points, spin-polarised, light settings): 4.0 min on 4 vCPUs (Intel Xeon).", "HSE06 single point with band energies, with its SCF unconverged, 2 runs (12 atoms, 3×3×3 k-mesh, bands at 7 k-points, spin-polarised): 2.9 to 4.2 min each on 16 vCPUs (Intel Xeon).", "r²SCAN+rVV10 single point with independent-particle optics, 2 runs (12 atoms, 120 k-points, spin-polarised): 3.1 min (1 k-point for the optics, 41 empty bands) and 19 min (88 empty bands, k·p interpolation between the k-points) on 16 vCPUs (Intel Xeon).", "Together these used 18 vCPU-hours."]}}